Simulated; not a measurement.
{"what": "The passage of one Co atom through monolayer 1H-MoSe₂ with a vacancy of one Mo and all its six Se neighbours.", "series": ["Metals through monolayer 1H-MoSe₂ with a vacancy of one Mo and all its six Se neighbours (the metal changes)", "Co through openings in monolayer 1H-MoSe₂ (the opening changes)"], "method": "Plane-wave PAW DFT in our DFT code, with a smooth cutoff about 510 eV, Gaussian smearing of 0.01 eV, a dipole correction and a search for lower electronic states at each minimum and top. Structures, and every value that names no other method, are from r²SCAN+rVV10 on Γ alone, at its own lattice constant. The values of HSE06+rVV10, rev-vdW-DF2, RPBE are single points at those structures, and not their own minima or saddles. HSE06's rVV10 has our DFT code's own fitted damping. RPBE has no dispersion. Each value under energies includes the change that r²SCAN+rVV10 gave on a Γ-centred 3×3 k-mesh. The periodic cell is neutral, with one guest, and the sheet free-standing, with no substrate, metal film or field. Energies are static, with no zero-point or thermal terms, and with collinear spin and no spin–orbit coupling.", "search": "The learned potential PET-MAD-S 1.6 proposed the structures: it dropped the atom on up to ten spots of each face (or of one, where they're alike) and put it at 16 random places in the sheet, all within 3.9 Å of the defect's middle. The minima and tops given here were then relaxed in r²SCAN+rVV10, with every atom free and the cell fixed, the tops by a climbing elastic band. The atom was also dropped into the widest channel, and straight over the potential's best landing, in r²SCAN+rVV10 itself. The path is the lowest over all those hops, which may be joined through copies by symmetry. Hops that looked far lower than the highest weren't climbed. No path was tried on which the atom stays behind in place of one of the sheet's, so a lower route may exist.", "lab_check": "The barriers are unchecked, as we found no measured one for a metal's passage through a known opening. Against related measurements, mostly on supported sheets or bulk crystals, r²SCAN+rVV10 missed two of our marks. Taking a top under the free atom's energy plus 0.3 eV as passable, it gave 4 of 5 reported outcomes (3 of them inferred with DFT's help), but not the only one that was blocked, Au at bilayer silica. For K on graphene it gave a binding 46% (0.46 eV) stronger, and a height just over 7% lower, than those on graphite, against marks of 25% and 7%. It met our marks on 6 bond lengths in graphene's holes (1.2% off on average; 4 are EXAFS fits of N-doped carbon powders) and on adatoms' sites and magnetism (5 of 6 right, but not Co's site).", "known_errors": "The search can miss a lower path or minimum. A second one, with other random starts and twice the effort, moved 5 of 58 random cases' barriers by over 0.1 eV: one down by 0.4 eV (53%), and four up by 8 to 14%. Another learned potential led DFT to a barrier over 0.1 eV lower in 2 of 27 (by 4 to 5%), and to such a deeper minimum in 1 of 28 (by 7% of its binding). Cells about twice as large moved 10 barriers by 0.05 eV on average (1.5% of their mean, but 45% of the smallest), and their binding energies by up to 7%, though the cases that depend most on the k-mesh weren't among them. In 4 cases VASP, on the same structures, differed by up to 0.02 eV in the barrier (at most 8%) and up to 0.13 eV in the binding energy (29% of that one).", "definitions": "A minimum counts if the guest has pulled none of the sheet's atoms from its place and lies within 4.7 Å of the defect's axis, or else only where no other was found. A landing is the lowest such one that an atom dropped from that side relaxed into, which can lie within the sheet, or at which the proposed paths stopped at over 2.2 Å from the middle on that side, if the way from there has the same top. A barrier is the path's top over that landing, so it leaves out the energy to get away again afterwards. The binding energy is the free atom's and the empty sheet's, less that of the deepest minimum that counts, which needn't lie on the path. A height is over the sheet's middle plane, as that lies about the atom. The solid metal is hcp Co.", "empty_sheet": {"cell": "Mo26Se48", "unstrained_lattice_constant_A": 3.304, "faces_are_alike": true, "widest_straight_channel_radius_to_the_nuclei_A": 3.23, "cell_moment_muB": {"r²SCAN+rVV10": 4.0, "HSE06+rVV10": 4.0, "rev-vdW-DF2": 0.01, "RPBE": 4.0}, "highest_filled_and_lowest_empty_level_from_the_upper_vacuum_eV": {"r²SCAN+rVV10": [-5.34, -5.01], "HSE06+rVV10": [-5.64, -4.82]}, "about": "This is the lowest form that was found from starts near the plain cut. One whose atoms have hopped to other sites could be lower.", "largest_move_as_the_opening_relaxed_A": 0.41}, "free_atom_moment_muB": {"r²SCAN+rVV10": 3.0, "HSE06+rVV10": 3.0, "rev-vdW-DF2": 3.0, "RPBE": 3.0}, "outcome": "From above the atom relaxes as far as it does from below, so no barrier was found on the way in. What holds it back is the depth of its minimum. Another drop stopped further out, at a height of 0.4 Å and 0.8 eV higher in r²SCAN+rVV10, and the hop in from there wasn't climbed. In r²SCAN+rVV10 the opening holds the atom 2.8 eV more tightly than the perfect sheet does, not counting the sheet's own gain, so getting away costs more than passing. In its deepest minimum the guest has opened a bond of the sheet, and pushed one Se 2.8 Å from its site. That minimum still counts, as each atom keeps at least half of its bonds.", "energies": {"barrier_from_above_eV": {"r²SCAN+rVV10": 0.0}, "deepest_minimum_over_an_adatom_on_the_perfect_sheet_eV": {"HSE06+rVV10": -3.47, "rev-vdW-DF2": -3.32, "RPBE": -3.31}}, "landing_from_above": {"height_A": -0.72, "nearest_neighbours_A": {"Se": [2.35], "Mo": [2.43, 2.44]}, "guest_hirshfeld_moment_muB": 2.1, "guest_bader_charge_e": 0.26, "sheet_bonds_opened": ["Mo–Se from 2.65 to 4.89 Å"], "largest_move_of_a_sheet_atom_A": 2.82, "cell_moment_muB": {"r²SCAN+rVV10": 3.0, "HSE06+rVV10": 3.0, "rev-vdW-DF2": 1.0, "RPBE": 3.0}, "highest_filled_and_lowest_empty_level_from_the_upper_vacuum_eV": {"r²SCAN+rVV10": [-5.26, -4.88], "HSE06+rVV10": [-5.57, -4.8]}}, "structures": {"about": "Cartesian positions in Å, from r²SCAN+rVV10, of the guest and of 24 of the sheet's atoms about its way.", "cell": [[14.866, 8.583, 0.0], [-14.866, 8.583, 0.0], [0.0, 0.0, 17.0]], "empty": ["Mo 4.96 -2.86 0.00", "Mo 3.23 -0.29 0.00", "Se 4.89 -0.98 1.68", "Se 4.89 -0.98 -1.68", "Se -2.96 1.71 1.56", "Se -2.96 1.71 -1.56", "Mo -1.33 2.95 0.00", "Se -1.60 4.72 1.68", "Mo 1.36 2.97 0.00", "Se 2.98 1.72 1.58", "Se 2.98 1.72 -1.58", "Se 1.60 4.74 1.69", "Se 1.60 4.74 -1.69", "Mo 4.81 2.80 0.00", "Mo -0.01 -5.57 0.00", "Mo -1.89 -2.66 0.00", "Se 0.00 -3.44 1.58", "Se 0.00 -3.44 -1.58", "Mo 1.86 -2.65 0.00", "Se 3.29 -3.75 1.69", "Se 3.29 -3.75 -1.68", "Se -3.30 -3.76 1.69", "Se -3.30 -3.76 -1.69", "Mo -3.22 -0.32 0.00"], "landing_from_above": ["Co 1.01 -0.51 -0.87", "Mo 4.93 -2.84 0.02", "Mo 3.25 -0.25 0.02", "Se 4.88 -0.98 1.74", "Se 4.90 -0.95 -1.66", "Se -0.81 0.34 0.35", "Se -3.08 1.77 -1.32", "Mo -1.21 2.94 0.03", "Se -1.62 4.65 1.72", "Mo 1.30 2.98 0.02", "Se 2.96 1.75 1.61", "Se 2.87 1.70 -1.61", "Se 1.57 4.76 1.71", "Se 1.57 4.76 -1.66", "Mo 4.77 2.79 0.01", "Mo -0.02 -5.53 0.01", "Mo -1.96 -2.59 0.02", "Se -0.04 -3.42 1.59", "Se -0.05 -3.35 -1.60", "Mo 1.84 -2.64 -0.01", "Se 3.27 -3.71 1.73", "Se 3.27 -3.73 -1.67", "Se -3.33 -3.72 1.72", "Se -3.34 -3.72 -1.67", "Mo -3.25 -0.41 0.02"]}, "run_times": ["relaxation with r²SCAN+rVV10 in our DFT code (3 atoms): 7 s on 8 vCPUs (AMD EPYC).", "starting structures, relaxed by the learned potential PET-MAD-S 1.6 (74 atoms): 54 s on 4 vCPUs (AMD EPYC).", "r²SCAN+rVV10 relaxations in our DFT code, with searches for lower electronic states, 25 runs (74 to 75 atoms): 980 to 4,029 s each on 16 vCPUs (AMD EPYC).", "a search for resting places and paths, by the learned potential PET-MAD-S 1.6 (75 atoms): 161 s on 8 vCPUs (AMD EPYC).", "single points in our DFT code, with searches for lower electronic states, by r²SCAN+rVV10, rev-vdW-DF2, RPBE, 3 runs (1 to 75 atoms): 174 to 3,556 s each on 16 vCPUs (AMD EPYC).", "HSE06+rVV10 single point in our DFT code, started from r²SCAN+rVV10's, with searches for lower electronic states, 3 runs (1 to 75 atoms): 36 to 284 s each on one H200.", "r²SCAN+rVV10 relaxation of the solid metal in our DFT code (2 atoms): 12 s on 8 vCPUs (AMD EPYC)."]}